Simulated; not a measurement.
{"material": "Au₂Bi on AlGaN₂(0001)", "family": "contacts to nitride semiconductors", "design": {"semiconductor": "AlGaN2", "face": "(0001)", "contact": "Au2Bi"}, "name": "Au₂Bi on AlGaN₂(0001)", "semiconductor": "AlGaN2", "semiconductor_face": "(0001)", "contact": "Au2Bi", "contact_structure": "relaxed from COD 9013900", "contact_space_group": "Fd-3m", "spin": "none, so any magnetic order is left out", "terminating_element": null, "segregated_element": null, "method": "Periodic cells of alternating semiconductor and contact, each with two interfaces and its own orientation of the contact, which takes the strain. The learned potential PET-MAD chose each cell's endings and arrangement. Our DFT code then relaxed all but the semiconductor's middle in r²SCAN (PAW, 480 eV). A barrier joins r²SCAN's Fermi level to the bulk's HSE06 band edges through the electrostatic potential in that middle, with spin–orbit coupling in the valence edge. It is the named face's, and the interface energy is the mean of that face's and the opposite one's. The interface energy is against the bulk semiconductor and the strained contact, whose strain energy is the learned potential's, at the chemical potentials given, which are in the middle of any range that is left free, and against the pure element for any added atoms. That with no reservoir has each cell at the potentials that favour it least, of those that the two crystals allow with the difference between the two mixed elements held as given. A relaxation has settled once its forces are under 0.12 eV/Å and the next step promises under 0.03 eV, or once they are under 0.35 eV/Å and two steps have gained under 0.03 eV.", "check_against_measurements": {"summary": "This method failed its comparison with measurements on such contacts. Against published electron barriers of 13 contacts on GaN and AlN, it was 1.16 eV off (root mean square), though studies of n-type and p-type layers differ by more than that among themselves. Within one study, the difference between two contacts was 1.00 eV off, which is worse than the 0.42 eV of predicting none. AlGaN₂, BN, most compounds and interface energies are unchecked. That comparison came before the search was made to favour stoichiometric faces, and a rerun of most of its cases was still worse than predicting none. The calculated gaps of GaN and AlN are 3.15 and 5.61 eV, against a measured 3.43 (Liu et al., MRS Proceedings) and 6.02 (Physical Review B 82, 075208, 2010). So these values are this method's, and aren't known to be a real contact's.", "properties": {}}, "notes": ["with one cell, the barrier is that of the arrangement found, and another search could give a different one", "across this face the ordered alloy is a stack of pure planes, and each face is tried with only three of its four endings, so which parent compound's layer the contact meets, and a surplus of up to a plane, needn't be a preference", "on this polar face the barrier is rough, as the potential's slope in the semiconductor's middle is followed in a straight line to the face", "every interface is clean and at 0 K; the search lets the outer 3 to 4 Å of each crystal mix, which for a reactive metal can take up most or all of the contact, as that may be only 11 Å thick", "the search is short and can miss the lowest arrangement, and the barriers have no image lowering or band bending", "the k-mesh is shifted to leave out the zone's centre, so states at a band's very edge aren't sampled; a negative barrier means that the Fermi level lies in the band, and its size is rough", "VASP supplied the band edges' small steps from the k-mesh to the true extrema, and the spin–orbit shift", "the two mixed elements' chemical potentials differ as the energies of formation of AlN and GaN do, or as nearly as the contact allows", "in choosing the cells, any more or less N than a stoichiometric face has was priced at whichever end of the semiconductor's range of chemical potentials favours it least", "AlGaN₂ is an ordered crystal, which stands for the alloy with equal parts", "the search could add or remove outer atoms, so the element that meets the contact needn't be the one that usually ends this face"], "electron_barrier_eV": 1.55, "hole_barrier_eV": 2.64, "hse06_band_gap_eV": 4.18, "interface_energy_J_per_m2": 1.02, "interface_energy_with_no_reservoir_J_per_m2": 1.02, "values_are": "means over the cells", "cells_without_a_result": 0, "barrier_standard_error_eV": 0.27, "barrier_standard_error_is": "from the 0.27 eV by which such a contact's cells usually scatter", "chemical_potentials_against_the_elements_eV": {"Al": -2.6, "Ga": -0.65, "N": -0.65, "Au": 0.02, "Bi": 0.02}, "cells": [{"contact_face": "(111)", "contact_strains_percent": [-4.0, -4.0], "area_angstrom2": 25.7, "formula": "Al12Au13Bi5Ga15N27", "electron_barrier_eV": 1.55, "hole_barrier_eV": 2.64, "interface_energy_J_per_m2": 1.02, "rough_electron_barrier_at_the_opposite_face_eV": 2.55, "k_mesh": [6, 6, 1], "largest_force_eV_per_angstrom": 0.049, "relaxation_settled": true, "thickest_mixed_layer_angstrom": 0.0, "contact_atoms": 18, "contact_atoms_over_3.6_angstrom_from_the_semiconductors": 12, "structure_from_the_learned_potential": {"lattice_angstrom": [[0.0, 5.448, 0.0], [-4.718, -2.724, 0.0], [1.571, 2.756, 37.856]], "species": ["Au", "Au", "Au", "Bi", "Au", "Au", "N", "N", "N", "Ga", "Ga", "Ga", "N", "N", "N", "Al", "Al", "Al", "N", "N", "N", "Ga", "Ga", "Ga", "N", "N", "N", "Al", "Al", "Al", "N", "N", "N", "Ga", "Ga", "Ga", "N", "N", "N", "Al", "Al", "Al", "N", "N", "N", "Ga", "Ga", "Ga", "N", "N", "N", "Al", "Al", "Al", "N", "N", "N", "Ga", "Ga", "Ga", "Au", "Au", "Au", "Bi", "Au", "Bi", "Au", "Au", "Au", "Bi", "Au", "Bi"], "cartesian_positions_angstrom": [[-0.53, 1.497, -15.068], [-1.03, 4.209, -15.057], [-3.129, 2.42, -15.05], [-3.144, -0.007, -12.745], [-0.003, 0.004, -12.649], [-1.573, 2.725, -12.684], [-0.0, -0.002, -10.483], [-3.146, -0.003, -10.482], [-1.572, 2.721, -10.507], [-3.142, 1.828, -9.859], [-1.562, 4.527, -9.858], [-0.015, 1.809, -9.857], [-3.144, 1.814, -7.896], [-1.574, 4.537, -7.896], [-0.0, 1.816, -7.895], [-1.573, 2.723, -7.316], [-3.145, -0.001, -7.32], [-0.0, 5.447, -7.32], [-3.147, -0.0, -5.428], [-0.001, -0.0, -5.428], [-1.574, 2.724, -5.425], [-4.718, -0.908, -4.761], [-1.574, 4.541, -4.761], [-3.146, 1.816, -4.761], [-4.718, -0.908, -2.798], [-1.573, 4.54, -2.798], [-3.145, 1.816, -2.798], [-3.145, 0.0, -2.226], [0.0, 0.0, -2.226], [-1.573, 2.724, -2.226], [-3.145, 0.0, -0.334], [0.0, 0.0, -0.334], [-1.573, 2.724, -0.334], [-4.718, -0.908, 0.334], [-1.573, 4.54, 0.334], [-3.145, 1.816, 0.334], [-4.718, -0.908, 2.3], [-1.573, 4.54, 2.3], [-3.145, 1.816, 2.3], [-3.145, 0.0, 2.872], [0.0, 0.0, 2.872], [-1.573, 2.724, 2.872], [-3.147, 0.001, 4.768], [-0.001, 0.001, 4.775], [-1.574, 2.725, 4.774], [-4.716, -0.904, 5.422], [-1.577, 4.542, 5.422], [-3.146, 1.813, 5.422], [-3.144, 1.809, 7.401], [-4.712, -0.902, 7.401], [-1.58, -0.905, 7.401], [0.0, 0.001, 7.93], [-1.573, 2.725, 7.939], [-3.146, 0.001, 7.972], [-4.719, -2.723, 9.823], [-1.574, 2.725, 9.842], [-3.147, 0.001, 9.923], [-1.55, 4.536, 10.515], [-0.018, 1.8, 10.517], [-3.154, 1.841, 10.516], [-0.99, 4.21, 12.987], [-3.142, 2.497, 12.987], [-0.58, 1.489, 12.986], [-3.137, 0.02, 14.74], [-1.538, 2.724, 15.487], [-4.708, 2.744, 16.197], [-2.36, 4.119, 17.887], [-2.353, 1.39, 17.953], [-4.715, 0.032, 17.968], [-4.706, -2.702, 19.68], [-3.113, -0.006, 20.39], [-1.563, 2.743, 21.055]]}, "structure_relaxed_in_r2scan": {"lattice_angstrom": [[0.0, 5.448, 0.0], [-4.718, -2.724, 0.0], [1.539, 2.772, 37.954]], "species": ["Au", "Au", "Au", "Bi", "Au", "Au", "N", "N", "N", "Ga", "Ga", "Ga", "N", "N", "N", "Al", "Al", "Al", "N", "N", "N", "Ga", "Ga", "Ga", "N", "N", "N", "Al", "Al", "Al", "N", "N", "N", "Ga", "Ga", "Ga", "N", "N", "N", "Al", "Al", "Al", "N", "N", "N", "Ga", "Ga", "Ga", "N", "N", "N", "Al", "Al", "Al", "N", "N", "N", "Ga", "Ga", "Ga", "Au", "Au", "Au", "Bi", "Au", "Bi", "Au", "Au", "Au", "Bi", "Au", "Bi"], "cartesian_positions_angstrom": [[-0.53, 1.501, -15.054], [-0.994, 4.224, -15.063], [-3.117, 2.462, -15.074], [-3.14, 0.015, -12.744], [-0.004, -0.033, -12.634], [-1.574, 2.71, -12.654], [-0.002, 0.0, -10.458], [-3.147, 0.002, -10.49], [-1.575, 2.725, -10.477], [-3.145, 1.829, -9.855], [-1.565, 4.533, -9.857], [-0.013, 1.812, -9.86], [-3.145, 1.814, -7.882], [-1.576, 4.54, -7.884], [0.0, 1.819, -7.885], [-1.573, 2.724, -7.318], [-3.146, -0.0, -7.317], [-0.001, 5.449, -7.322], [-3.146, -0.0, -5.419], [-0.001, 0.0, -5.422], [-1.573, 2.724, -5.42], [-4.718, -0.908, -4.764], [-1.573, 4.54, -4.764], [-3.146, 1.816, -4.764], [-4.718, -0.908, -2.798], [-1.573, 4.54, -2.798], [-3.145, 1.816, -2.798], [-3.145, 0.0, -2.226], [0.0, 0.0, -2.226], [-1.573, 2.724, -2.226], [-3.145, 0.0, -0.334], [0.0, 0.0, -0.334], [-1.573, 2.724, -0.334], [-4.718, -0.908, 0.334], [-1.573, 4.54, 0.334], [-3.145, 1.816, 0.334], [-4.718, -0.908, 2.3], [-1.573, 4.54, 2.3], [-3.145, 1.816, 2.3], [-3.145, 0.0, 2.872], [0.0, 0.0, 2.872], [-1.573, 2.724, 2.872], [-3.144, -0.0, 4.763], [0.001, -0.0, 4.772], [-1.572, 2.724, 4.772], [-4.712, -0.906, 5.426], [-1.576, 4.542, 5.426], [-3.144, 1.81, 5.426], [-3.142, 1.804, 7.392], [-4.708, -0.904, 7.392], [-1.579, -0.904, 7.392], [0.003, -0.002, 7.941], [-1.571, 2.724, 7.944], [-3.143, -0.002, 7.993], [-4.715, -2.728, 9.821], [-1.57, 2.722, 9.826], [-3.142, -0.003, 9.934], [-1.542, 4.527, 10.543], [-0.019, 1.796, 10.538], [-3.145, 1.841, 10.544], [-0.989, 4.175, 12.99], [-3.146, 2.487, 12.988], [-0.612, 1.453, 12.97], [-3.154, -0.016, 14.632], [-1.574, 2.771, 15.551], [-4.751, 2.73, 16.167], [-2.672, 3.951, 17.98], [-2.049, 1.224, 17.962], [-4.715, 0.4, 17.972], [-4.71, -2.654, 19.819], [-3.152, 0.058, 20.378], [-1.583, 2.768, 21.253]]}}], "run_times": ["structure search with the learned potential PET-MAD (72 atoms): 396 s on 16 vCPUs (AMD EPYC).", "r²SCAN relaxation in our DFT code (72 atoms): 164 s on 16 vCPUs (AMD EPYC).", "r²SCAN single point in our DFT code (72 atoms): 133 s on 16 vCPUs (AMD EPYC)."]}